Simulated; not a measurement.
{"formula": "PbTe", "space_group": "Fm-3m", "property": "the elastic constants, and the bulk, shear and Young's moduli", "method": {"name": "small strains, starting from the crystal as relaxed in rVV10", "program": "VASP 6.6.1", "run_in": "rVV10", "as_run": ["VASP strained the relaxed crystal, in rVV10."], "in_general": "The cell is strained slightly along each independent direction, its atoms are relaxed, and the elastic constants are read from the stresses, in the ground state's own method and magnetic order. The moduli are Hill's means for a dense polycrystal at 0 K. They say how a perfect crystal gives at first, and nothing of when it yields or breaks. Our DFT code, VASP or ABINIT gives the forces and stresses, and our own scripts fit the constants to them. Outside our DFT code they also relax the atoms, and they correct VASP's stress for its cutoff."}, "notes": ["VASP strained the relaxed crystal, in rVV10."], "caution": "Some of these results are doubtful; see the notes after them.", "values": {"bulk_modulus_in_GPa": 41, "shear_modulus_in_GPa": 24, "Young's_modulus_in_GPa": 60}, "structure": {"cell": {"a": 6.608}, "sites": [["Pb", "4a", 0, 0, 0], ["Te", "4b", 0.5, 0.5, 0.5]], "relaxed_in": "rVV10", "starting_structure": "a measured one from the Crystallography Open Database"}, "notes_on_the_results": {"notes": ["Elastic constants in GPa (atoms relaxed under strains of about 1%): C₁₁ = 109, C₁₂ = 7.0, C₄₄ = 13.5.", "A polycrystal, by Hill's mean: bulk modulus 40.9 GPa, shear modulus 23.8 GPa, Young's modulus 59.8 GPa, Poisson's ratio 0.26. The crystal is so anisotropic that the mean is only a rough guide, since Reuss's and Voigt's bounds put the shear modulus between 19.1 and 28.5 GPa."]}, "run_times": {"this_calculation": ["The learned potential PET-OMat, finite-difference Hessian to precondition DFT's relaxation, 2 runs (2 atoms): 1 s each on 4 vCPUs (AMD EPYC).", "VASP, rVV10 relaxation in a fixed cell for the elastic constants, 2 runs (2 atoms, 6×6×6 k-mesh, 1 step): 22 to 28 s each on 16 vCPUs (Intel Xeon).", "Together these used 13 vCPU-minutes."]}}